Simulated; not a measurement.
{"formula": "Zr2FePdBi2", "space_group": "I-42d", "property": "dielectric response", "method": {"name": "r²SCAN perturbation theory, at 0 K", "program": "dft", "known_error": "In our tests of r²SCAN on salts of Pb or Bi, without spin–orbit coupling, the static permittivity was typically 17% from the measured one and up to 68% (12 crystals), and the electronic permittivity was typically 26% too low where it was over 10 (6 crystals)."}, "notes": ["The indices and the reflectance, at normal incidence, hold well below the gap and above the vibrations, and the polarisability is by Clausius and Mossotti's relation. A single permittivity is a mean over directions, and the single index and the reflectance follow from the mean electronic permittivity. The principal indices are listed lowest first, and the birefringence is their spread.", "Tensors have x along a and y in the plane of a and b, and a Born tensor is that of the atom at its site's listed position, with a row for each direction of the field.", "The listed frequencies are harmonic, at Γ and transverse, with each degenerate set given once. Stability away from Γ wasn't calculated.", "The static permittivity is for a cell that keeps its shape, so it leaves out any part from a piezoelectric strain.", "The remaining notes are on the crystal's structure and ground state.", "r²SCAN puts the magnetic metals Cr, Fe and Co too low in energy beside many of their compounds, so one that has been made can seem unstable, most of all where that element is among its competing phases."], "caution": "Some of these results are doubtful; see the notes after them.", "values": {"static_permittivity": 33.2, "electronic_permittivity": 20.6, "ionic_permittivity": 12.6, "refractive_index": 4.54, "principal_refractive_indices": [4.538, 4.538, 4.545], "birefringence": 0.008, "reflectance_below_the_gap": 0.408, "electronic_polarisability_Å3_per_formula_unit": 26.3, "static_permittivity_tensor": [[31.7, 0, 0], [0, 31.7, 0], [0, 0, 36.1]], "electronic_permittivity_tensor": [[20.6, 0, 0], [0, 20.6, 0], [0, 0, 20.7]], "born_charges_e": [{"site": "Zr", "mean": 3.12, "tensor": [[2.96, 0, 0], [0, 3.23, 1.05], [0, 1.05, 3.16]]}, {"site": "Fe", "mean": -6.76, "tensor": [[-6.72, 0.42, 0], [-0.42, -6.72, 0], [0, 0, -6.83]]}, {"site": "Pd", "mean": -3.15, "tensor": [[-3.11, -0.12, 0], [0.12, -3.11, 0], [0, 0, -3.23]]}, {"site": "Bi", "mean": 1.84, "tensor": [[1.89, 0, 0], [0, 1.75, 0.13], [0, 0.26, 1.86]]}], "infrared_active_frequencies_cm-1": [74, 78, 104, 140, 144, 150, 161, 165, 177, 188, 197, 209, 212, 231], "permittivity_that_each_adds": [1.19, 0.2, 0.01, 0.55, 0.05, 2.32, 0.23, 0.02, 0.04, 1.16, 0.08, 2.24, 0.7, 3.8], "other_optical_frequencies_cm-1": [75, 82, 85, 87, 142, 186, 196, 203, 204, 234], "highest_polar_longitudinal_frequency_cm-1": 267}, "structure": {"cell": {"a": 6.357, "c": 12.594}, "sites": [["Zr", "8d", 0.2371, 0.25, 0.125], ["Fe", "4a", 0, 0, 0], ["Pd", "4b", 0, 0, 0.5], ["Bi", "8d", 0.7626, 0.25, 0.125]], "relaxed_in": "r²SCAN", "starting_structure": "a calculated one from the Open Quantum Materials Database"}, "ground_state": {"method": "r²SCAN", "program": "dft", "energy_above_hull_meV_per_atom": 54, "magnetic_order": "none"}, "notes_on_the_results": {"notes": ["The k-mesh may be coarse for the vibrations. It wasn't refined further, since a small error in their forces would change the static permittivity by under 4%.", "The least direct gap is only 1.03 eV in r²SCAN, whose gaps are usually too narrow, and spin–orbit coupling is left out, so the electronic permittivity and the figures that follow from it may be far off.", "Of the 12.6 that the ions add to the mean permittivity, 3.80 comes from the vibration at 231 cm⁻¹ (kinetic energy 82% Fe and 14% Zr), 2.32 from that at 150 cm⁻¹ (81% Zr) and 2.24 from that at 209 cm⁻¹ (42% Zr, 39% Fe and 16% Pd). The lowest vibration that adds 0.1 or more is at 74 cm⁻¹ (71% Bi and 21% Zr), and adds 1.19. The polar vibrations' mean frequency, weighted by what each adds and taken over inverse squares, is 149 cm⁻¹.", "The lowest optical vibration's kinetic energy is 71% Bi and 21% Zr, and the highest one's 95% Fe.", "The remaining notes are on the crystal's structure and ground state.", "Spin–orbit coupling narrows the gap in r²SCAN little, if at all. In our tests on such compounds of Pb, Bi or Po, that gap was typically 20 to 30% narrower than HSE06's, which may itself be too wide."]}, "run_times": {"this_property": ["r²SCAN DFPT Γ-point phonons, permittivity and Born charges with their ground state (12 atoms, 5×5×5 k-mesh, further k-points of its own for the field's response): 73 s on 16 vCPUs (AMD EPYC)."]}}